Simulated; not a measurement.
{"formula": "YRhBi2", "space_group": "P4/nmm", "property": "electric field gradients and quadrupole couplings", "method": {"name": "r²SCAN+rVV10", "program": "dft", "known_error": "In our tests on 74 crystals, none a known magnet or with a U, 83 quadrupole couplings lay typically 10% from the measured ones, but small ones can be far off, and in four salts with nearly degenerate d orbitals Fe's Mössbauer splittings were mostly 1.6 to 3 times too large."}, "notes": ["The gradients are for atoms at rest. Vzz is the tensor's principal value of largest size. A coupling is the size of eQVzz/h, for the isotope's tabulated quadrupole moment Q (Stone, IAEA, INDC(NDS)-0833, 2021, and for Bi arXiv:2503.19488). A site's number counts its element's sites in the structure's order. The gradients are calculated with harder PAW data than usual, which can change the gradients at elements other than Bi by about a tenth.", "Spin–orbit coupling is left out, which can move the gradients at and beside Bi. In our tests it moved some heavy elements' by next to nothing, and Bi's in Bi₂Se₃ by over half.", "The gradients are those of the magnetic state, whose order, uneven filling of the orbitals or slight distortion can give a site a gradient or an asymmetry that the structure's symmetry forbids. Where it makes a site's atoms differ, the largest is given. An NQR line leaves out the hyperfine field of that order, which would split it.", "The remaining notes are on the crystal's structure and ground state.", "The magnetic orders were compared without spin–orbit coupling, which is strong on Rh, and can change which is lowest."], "caution": "Some of these results are doubtful; see the notes after them.", "structure": {"origin_choice": 2, "cell": {"a": 4.535, "c": 9.467}, "sites": [["Y", "2c", 0.25, 0.25, 0.2277], ["Rh", "2a", 0.75, 0.25, 0], ["Bi", "2b", 0.75, 0.25, 0.5], ["Bi", "2c", 0.25, 0.25, 0.8352]], "relaxed_in": "r²SCAN+rVV10", "starting_structure": "a calculated one from the Alexandria database"}, "values": {"sites": {"Y": {"Vzz_1e21_V_per_m2": -2.31, "asymmetry": 0.0}, "Rh": {"Vzz_1e21_V_per_m2": -1.95, "asymmetry": 0.0}, "Bi1": {"Vzz_1e21_V_per_m2": -57.8, "asymmetry": 0.0, "Vzz_axis": "along c", "isotope": "209Bi", "quadrupole_coupling_size_MHz": 590, "highest_NQR_line_MHz": 98.4}, "Bi2": {"Vzz_1e21_V_per_m2": 17.9, "asymmetry": 0.0, "Vzz_axis": "along c", "isotope": "209Bi", "quadrupole_coupling_size_MHz": 183, "highest_NQR_line_MHz": 30.4}}}, "ground_state": {"method": "r²SCAN+rVV10", "program": "dft", "energy_above_hull_meV_per_atom": 54, "magnetic_order": "ferromagnetic", "kind_of_order_is_decided_in_this_method": false}, "notes_on_the_results": {"notes": ["By Löwdin's projections, Bi1's p orbital along the axis of Vzz holds 1.32 electrons, and the two across it 1.02 each on average; Bi2's p orbital along the axis of Vzz holds 1.08 electrons, and the two across it 1.16 each on average. These counts move charge from anions to cations, so they compare only between sites with like neighbours, and to about 0.03 electron. In our tests such counts followed large changes of a gradient, but not always those of about 10%.", "At Y and Rh, a coarser mesh of k-points may change the gradient by up to a quarter, or by 0.04 × 10²¹ V/m² where it is small.", "The remaining notes are on the crystal's structure and ground state.", "The magnetic order is undecided, since the lowest states are too close to rank with confidence. DFT often gives a metal weak moments that the real one lacks, so this one's may not be real."]}, "run_times": {"this_property": ["r²SCAN+rVV10 single point with electric field gradients, 2 runs (8 atoms, spin-polarised, 800 eV cutoff): 2.1 min (968 k-points) and 2.8 min (1,944 k-points) on 16 vCPUs (AMD EPYC).", "r²SCAN+rVV10 single point (8 atoms, 512 k-points, spin-polarised): 29 s on 16 vCPUs (AMD EPYC).", "Together these used 86 vCPU-minutes."]}}